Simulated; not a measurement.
{"formula": "La4Bi2SeS", "space_group": "Imma", "property": "orbital make-up of the electronic states", "method": {"name": "r²SCAN+rVV10, with Löwdin's projections of the states", "program": "our DFT code", "known_error": "In our tests on 61 crystals, our DFT code and VASP agreed within 0.05 eV on a centre and 1 point on a share nine times in ten, but another choice of orbitals often changes a share by 10 to 60% of itself, and typically moves a centre by 0.1 eV, or by 0.3 for an early metal's d and 0.7 for a metal's p."}, "notes": ["Our DFT code projects the states on free atoms' orbitals, made orthogonal by Löwdin's method, and our own script averages over energy, so counts and shares are approximate.", "A shell's centre is the mean energy of the middle 80% of its filled states, over all its element's atoms, and its marks are the means around their 10% and 90% points. Its count includes its share of the bonds, so a formally empty shell has one too.", "Energies are from the Fermi level, and states are counted down to −12 eV, or −17 for La 5d, Bi 6s, Bi 6p, Se 4p and S 3p. A shell may have gaps between its marks, so its centre is a mean and needn't be a level. Weight in a distant band can pull a mark far out, and the centre too.", "Densities of states are of both spins, and are converged to about 5%, except beside narrow peaks and in dips. Those at the Fermi level are averaged over about 0.1 eV, so beside a steep edge they take in its tail.", "The rest of the states lies in shells that aren't named, such as most elements' outer s, or in no orbital, as between the atoms. Most metals' empty p shells aren't projected on, so their neighbours' counts and shares take in part of that weight.", "The d shell of La is wide enough to take in part of the neighbours' states, so its weight in the filled states and at the Fermi level can be too high.", "The f shell of La is empty in the free atom, so its count is mixed in from other states, and its weight in the filled states and at the Fermi level depends much on the projection.", "These states are calculated without spin–orbit coupling, which would split Bi 6p and Se 4p."], "structure": {"cell": {"a": 8.909, "b": 8.921, "c": 12.602}, "sites": [["La", "8h", 0, 0.0184, 0.744], ["La", "8i", 0.2377, 0.25, 0.5097], ["Bi", "4a", 0, 0, 0], ["Bi", "4c", 0.25, 0.25, 0.25], ["Se", "4b", 0, 0, 0.5], ["S", "4d", 0.25, 0.25, 0.75]], "relaxed_in": "r²SCAN+rVV10", "starting_structure": "a calculated one from the Alexandria database"}, "values": {"filled_shells": {"La 5d": {"electrons_per_atom": 2.0, "centre_eV": null, "lower_mark_eV": null, "upper_mark_eV": -0.4}, "La 4f": {"electrons_per_atom": 0.2, "centre_eV": -1.98, "lower_mark_eV": -4.6, "upper_mark_eV": -0.2}, "Bi 6s": {"electrons_per_atom": 1.5, "centre_eV": -10.73, "lower_mark_eV": -10.9, "upper_mark_eV": -10.6}, "Bi 6p": {"electrons_per_atom": 3.6, "centre_eV": -2.2, "lower_mark_eV": -3.0, "upper_mark_eV": -1.4}, "Se 4p": {"electrons_per_atom": 4.5, "centre_eV": -4.38, "lower_mark_eV": -4.8, "upper_mark_eV": -3.5}, "S 3p": {"electrons_per_atom": 4.6, "centre_eV": -4.52, "lower_mark_eV": -4.9, "upper_mark_eV": -3.8}}, "states_at_the_fermi_level_per_eV_per_atom": 0.36, "mean_states_per_eV_per_atom_in_ranges_from_the_fermi_level": {"−1.5 to 0 eV": 0.3, "−0.3 to 0 eV": 0.34, "0 to 0.3 eV": 0.48, "0 to 1.5 eV": 0.99}, "shares_at_the_fermi_level_percent": {"La 5d": 71, "La 4f": 14, "Bi 6p": 8, "Se 4p": 1, "S 3p": 1, "the rest": 5}, "states_at_the_fermi_level_per_eV_per_atom_of_its_element": {"La 5d": 0.51, "La 4f": 0.1, "Bi 6s": 0.001, "Bi 6p": 0.11, "Se 4p": 0.038, "S 3p": 0.034}}, "ground_state": {"method": "r²SCAN+rVV10", "program": "our DFT code", "energy_above_hull_meV_per_atom": 44, "magnetic_order": "none"}, "notes_on_the_results": {"notes": ["Part of La 5d lies far down, among the s bands, which pull its lower mark down to −8.3 eV, and can pull its centre too, which comes out at −2.80 eV, so neither is given as a value.", "Within 1.5 eV of the Fermi level the density of states, per eV and atom and averaged over about 0.1 eV, is highest (3.96) at the upper end of that range. Within 1.5 eV of the Fermi level it is lowest (0.094) at −1.00 eV."]}, "run_times": {"this_property": ["Our DFT code, r²SCAN+rVV10 single point with density of states (16 atoms, 6×6×6 k-mesh, 11×11×11 k-mesh for the density of states): 5.1 min on 16 vCPUs (Intel Xeon)."]}}